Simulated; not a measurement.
{"formula": "Zr3Ir", "space_group": "I-42m", "property": "optical response and colour of a metal", "method": {"name": "r²SCAN", "program": "dft", "known_error": "In our tests on 21 metals, its reflectance near 633 nm missed the measured one by 4 percentage points in the median, but by 19 to 28 in copper, TiN and AuAl₂, and in an earlier test by 38 in VN."}, "notes": ["The spectrum is that of independent particles, without local fields or spin–orbit coupling. The free electrons' damping isn't calculated, but taken as 0.1 eV. The transitions between bands are smeared by 0.1 eV, and their lifetimes, which would smooth peaks and dips, are left out.", "A reflectance is a flat surface's at normal incidence, and the colour is that of its mirror reflection in daylight. They and ε are means over polarisations. The film is free-standing and has that mean ε, and the sunlight is AM1.5G. The sphere is far smaller than the wavelength, and a value for a range is a mean over photon energy.", "These are the figures of the magnetic order that is given, and can change much with that order. The plasma energy and colour can be far off if the moments are false.", "The lowest plasmon is taken as the first energy at which ε₁ rises through zero with an ε₂ under 2, or under 5 if that zero is sharp. The strongest peak of energy loss can lie far higher. Over 8 eV ε₁ often grazes zero, so the plasmon can be many eV wide, and another zero could have counted. Its energy hasn't been tested against measurement."], "caution": "The crystal's structure or ground state is in some doubt; see the notes after the results.", "values": {"unscreened_plasma_energy_of_free_electrons_eV": 2.01, "least_unscreened_plasma_energy_over_polarisations_eV": 1.91, "polarisation_of_plasmon_and_onset": "along c", "lowest_plasmon_eV": 15.92, "interband_onset_eV": null, "reflectance_percent": {"450 nm": 52, "550 nm": 58, "633 nm": 60, "650 nm": 60}, "permittivity_at_633_nm": {"ε1": -4.4, "ε2": 23}, "interband_ε2": {"0.5 eV": 103, "0.75 eV": 67, "1 eV": 54, "1.25 eV": 45, "1.5 eV": 36, "2 eV": 23, "3 eV": 13, "5 eV": 11}, "plasmonic_quality_−ε1/ε2_at_633_nm": 0.19, "colour_CIELAB": {"L*": 81, "a*": -1, "b*": 6, "C*": 6}, "sunlight_absorbed_by_an_opaque_piece_percent": 38, "daylight_through_a_10_nm_film_percent": 21, "width_of_hyperbolic_range_eV": 0.0, "absorption_of_a_small_sphere_in_water_um2_per_um3": {"400 to 700 nm": 15, "700 to 1350 nm": 3.8}, "mean_interband_ε2_from_800_to_2500_nm": 57}, "structure": {"cell": {"a": 10.765, "c": 5.739}, "sites": [["Zr", "8f", 0.354, 0, 0], ["Zr", "8i", 0.096, 0.096, 0.2388], ["Zr", "8i", 0.2053, 0.2053, 0.7446], ["Ir", "8g", 0.2922, 0, 0.5]], "relaxed_in": "r²SCAN", "starting_structure": "a measured one from the Crystallography Open Database"}, "ground_state": {"method": "r²SCAN", "program": "dft", "energy_above_hull_meV_per_atom": 1, "magnetic_order": "ferromagnetic"}, "notes_on_the_results": {"notes": ["The DFT code found the electrons' ground state again for the spectrum, with its own PAW datasets, at the structure that an earlier build had relaxed. Its warning of lost_moment is only that some moments ended smaller than they began. We checked that they keep the ground state's order, and roughly its sizes. The spectrum's ε₁ includes, at each photon energy, the part from the empty bands above those that are summed, and from the atoms' cores where their datasets allow that.", "The free electrons' plasma energy is 2.01 eV (1.9 across c and 2.2 along c). The plasmon is given for light polarised along c, where the crystal conducts best. That polarisation's ε₁ first rises through zero at 0.33 eV, but with an ε₂ of 116 that is too damped to count as a plasmon. The lowest zero that is sharp, or has little loss, is the plasmon at 15.92 eV.", "For light polarised along c, the ε₂ of the transitions between bands is already over 1 at 0.3 eV, the lowest energy that is looked at, so no onset is given. A clear window, in which it stays under 1 just above the plasmon, is looked for only where the plasmon lies under 5 eV.", "At 633 nm, depending on the polarisation, it reflects 61% across c and 57% along c, a contrast of 5 points by the unrounded values.", "The absorption of a small sphere of it in water has no strong, clear peak between 0.5 and 5 eV, but rises to 47 μm² per μm³ by 5 eV. The sphere's plasmon needs ε₁ near −3.5 and a small ε₂.", "From 2.70 eV to 3.98 eV, ε₁ is negative for one polarisation and positive for another, and that is the widest of several such stretches. But to count as hyperbolic it has to be larger in size than ε₂ in both, and no such range is 0.05 eV wide. Within that stretch it comes nearest at 3.12 eV, where ε is −1.4 + 13i across c and 1.3 + 12i along c.", "ε₁ only grazes zero at the plasmon of 15.92 eV, so a small change in ε₁ would remove that crossing. At energies just above the plasmon it stays under 0.04, and it turns negative again at 16.11 eV. Its widest positive stretch after that is from 17.08 eV to the spectrum's end, at 24.00 eV.", "The remaining notes are on the crystal's structure and ground state.", "Learned potentials relaxed some other structures of this formula and put them higher, and DFT didn't calculate them, so one may still be lower.", "DFT often gives a metal weak moments that the real one lacks, so this one's may not be real."]}, "run_times": {"this_property": ["r²SCAN single point with independent-particle optics (16 atoms, 320 k-points, 177 empty bands, k·p interpolation between 80 of the k-points, spin-polarised): 2.2 min on 16 vCPUs (Intel Xeon)."]}}